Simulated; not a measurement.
{"formula": "Cs5GeAs3", "space_group": "Pnma", "property": "refractive index and optical absorption", "method": {"name": "r²SCAN+rVV10 by independent particles, moved to HSE06's gap, without excitons, local fields, phonons or spin–orbit coupling", "program": "dft", "known_error": "In our tests on 54 crystals with direct gaps over 1.2 eV, it missed the refractive index measured below the gap by 3% on average, while Abbe numbers were about a quarter too high, and absorption near the edge was often only half the measured."}, "notes": ["The onsets share the error of HSE06's gap. In our tests on 150 semiconductors to which it gave 1 to 4 eV, HSE06 missed the measured gap by 0.3 eV on average, and was up to about 1 eV too narrow in ionic ones."], "caution": "The crystal's structure or ground state is in some doubt; see the notes after the results.", "structure": {"cell": {"a": 14.494, "b": 6.025, "c": 15.837}, "sites": [["Cs", "4c", 0.0504, 0.25, 0.1587], ["Cs", "4c", 0.0644, 0.25, 0.4536], ["Cs", "4c", 0.1233, 0.25, 0.6876], ["Cs", "4c", 0.2786, 0.25, 0.2971], ["Cs", "4c", 0.3554, 0.25, 0.5503], ["Ge", "4c", 0.2614, 0.25, 0.9332], ["As", "4c", 0.0999, 0.25, 0.9135], ["As", "4c", 0.3098, 0.25, 0.0752], ["As", "4c", 0.369, 0.25, 0.8198]], "relaxed_in": "r²SCAN+rVV10", "starting_structure": "a measured one from the Crystallography Open Database"}, "values": {"refractive_index_at_long_wavelengths": 2.57, "electronic_permittivity": 6.61, "refractive_index_at_589_nm": 3.22, "refractive_index_at_589_nm_by_polarisation": {"along a": 3.43, "along b": 2.46, "along c": 3.69}, "birefringence_at_long_wavelengths": 0.49, "birefringence_at_589_nm": 1.225, "abbe_number": null, "onset_of_direct_absorption_at_1_per_μm_eV": 1.54, "onset_above_band_gap_eV": 0.19, "onset_of_direct_absorption_at_10_per_μm_eV": 2.01, "direct_absorption_at_589_nm_per_μm": 16, "efficiency_of_an_ideal_solar_cell_0.5_μm_thick_by_direct_absorption_percent": 26.6}, "ground_state": {"method": "r²SCAN+rVV10", "program": "dft", "energy_above_hull_meV_per_atom": 0, "magnetic_order": "none"}, "notes_on_the_results": {"notes": ["Every transition is moved up by 0.36 eV, which makes the least direct gap 1.48 eV, as in HSE06. The band gap in HSE06 is 1.35 eV, and without phonons nothing is absorbed between the two.", "The transition across r²SCAN+rVV10's least direct gap, at Γ, is weak: its Kane energy 2|p|²/m is 0.04 eV, as a mean over polarisations (0.00 along a, 0.00 along b and 0.12 along c). That is summed over the 3 transitions within about 0.03 eV of the lowest. The first transition at that point whose mean Kane energy is 1 eV or more lies 0.50 eV higher.", "Some polarisation reaches 1 per μm at 1.53 eV, and at 1.75 eV all of them do, a spread of 0.23 eV. By axis, it is first reached at 1.53 eV along a, 1.75 eV along b and 1.54 eV along c.", "Up to 8 eV, the mean ε₂, smoothed by 0.1 eV, has peaks of 5.7 at 2.5 eV and 7.5 at 4.8 eV.", "Light of 589 nm lies above the direct gap, so the index there is the real part of a complex one, which we haven't tested and which can change fast with the wavelength. The mean index doesn't rise from 656 nm to 486, where it is 3.02 and 2.64, so it has no Abbe number.", "Sunlight (AM1.5G) offers 34.7 mA/cm² above the band gap of 1.35 eV, of which a film 500 nm thick on a mirror, with no reflection at its front, absorbs 27.7 by direct transitions. With only the radiative loss of a perfect absorber with that gap, a film's efficiency would be 26.6%.", "The remaining notes are on the crystal's structure and ground state.", "At its size, the gap in r²SCAN+rVV10 is typically 20 to 40% too narrow, by our tests, and can be under half the real one."]}, "run_times": {"this_property": ["HSE06 single point with band energies (36 atoms, 4 k-points, bands at 8 k-points): 61 s on 32 vCPUs (AMD EPYC).", "r²SCAN+rVV10 single point with independent-particle optics (36 atoms, 24 k-points, 12-point k-mesh for the optics, 439 bands, k·p interpolation between the k-points): 2.3 min on 16 vCPUs (Intel Xeon).", "r²SCAN+rVV10 single point with independent-particle optics (36 atoms, 24 k-points, 1 k-point for the optics, 62 empty bands): 67 s on 16 vCPUs (AMD EPYC).", "Together these used 87 vCPU-minutes."]}}